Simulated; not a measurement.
{"formula": "Cs2GaP3O10", "space_group": "P2_1/c", "property": "refractive index and optical absorption", "method": {"name": "r²SCAN by independent particles, moved to HSE06's gap, without excitons, local fields, phonons or spin–orbit coupling", "program": "dft", "known_error": "In our tests on 54 crystals with direct gaps over 1.2 eV, it missed the refractive index measured below the gap by 3% on average, while Abbe numbers were about a quarter too high, and absorption near the edge was often only half the measured."}, "notes": ["The onsets share the error of HSE06's gap. In our tests on 19 crystals other than halides to which it gave over 6 eV, HSE06 missed the measured gap, mostly an edge of absorption, by 0.65 eV on average, and was usually too narrow.", "The remaining notes are on the crystal's structure and ground state.", "The gap in r²SCAN is typically 20 to 30% too narrow, by our tests."], "structure": {"cell": {"a": 12.373, "b": 9.015, "c": 9.577, "beta": 95.33}, "sites": [["Cs", "4e", 0.0387, 0.1028, 0.237], ["Cs", "4e", 0.3538, 0.1184, 0.994], ["Ga", "4e", 0.3469, 0.649, 0.8555], ["P", "4e", 0.1888, 0.715, 0.5686], ["P", "4e", 0.2413, 0.0359, 0.5796], ["P", "4e", 0.4515, 0.5811, 0.1789], ["O", "4e", 0.073, 0.668, 0.5558], ["O", "4e", 0.1762, 0.1645, 0.6174], ["O", "4e", 0.1888, 0.6133, 0.1279], ["O", "4e", 0.2405, 0.7195, 0.4299], ["O", "4e", 0.2602, 0.6282, 0.6785], ["O", "4e", 0.2656, 0.0227, 0.4283], ["O", "4e", 0.356, 0.0444, 0.6735], ["O", "4e", 0.4319, 0.6818, 0.3012], ["O", "4e", 0.4429, 0.6574, 0.0378], ["O", "4e", 0.4454, 0.5047, 0.7816]], "relaxed_in": "r²SCAN", "starting_structure": "a measured one from the Crystallography Open Database"}, "values": {"refractive_index_at_long_wavelengths": 1.57, "electronic_permittivity": 2.47, "refractive_index_at_589_nm": 1.58, "birefringence_at_long_wavelengths": 0.008, "birefringence_at_589_nm": 0.008, "abbe_number": 76, "onset_of_direct_absorption_at_1_per_μm_eV": 7.29, "onset_above_band_gap_eV": 0.98, "onset_of_direct_absorption_at_10_per_μm_eV": 8.36, "direct_absorption_at_589_nm_per_μm": 0, "efficiency_of_an_ideal_solar_cell_0.5_μm_thick_by_direct_absorption_percent": 0.0}, "ground_state": {"method": "r²SCAN", "program": "dft", "energy_above_hull_meV_per_atom": 0, "magnetic_order": "none"}, "notes_on_the_results": {"notes": ["Every transition is moved up by 1.12 eV, which makes the least direct gap 6.35 eV, as in HSE06. The band gap in HSE06 is 6.31 eV, and without phonons nothing is absorbed between the two.", "The transition across r²SCAN's least direct gap, at Γ, is forbidden or nearly so: its Kane energy 2|p|²/m is under 0.01 eV. The first transition at that point whose mean Kane energy is 1 eV or more lies 1.81 eV higher.", "Direct absorption that is under 1 per μm, but can still matter in a thick piece, begins at the least direct gap of 6.35 eV.", "Some polarisation reaches 1 per μm at 7.01 eV, and at 7.65 eV all of them do, a spread of 0.64 eV. The first polarisation lies nearly perpendicular to the bc plane and the last along b, 90° apart.", "Up to 13 eV, the mean ε₂, smoothed by 0.1 eV, has a peak of 2.5 at 11.4 eV."]}, "run_times": {"this_property": ["HSE06 single point with band energies (64 atoms, 6 k-points, bands at 6 k-points): 47 s on 32 vCPUs (AMD EPYC).", "r²SCAN single point with independent-particle optics (64 atoms, 18 k-points, 426 bands, k·p interpolation between the k-points): 1.7 min on 16 vCPUs (Intel Xeon).", "r²SCAN single point with independent-particle optics (64 atoms, 18 k-points, 1 k-point for the optics, 130 empty bands): 55 s on 16 vCPUs (AMD EPYC).", "Together these used 67 vCPU-minutes."]}}